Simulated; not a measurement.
{"formula": "Ba2NdSbO6", "space_group": "R-3", "property": "point defect", "of": {"defect": "interstitial H"}, "method": {"name": "r²SCAN supercell at one k-point, searched from several starting structures in PBEsol, relaxed in VASP, given its energies by single points in our DFT code, corrected for its size, and set against HSE06's band edges", "program": "VASP 6.6.1 for the supercells' structures, with our DFT code for their energies, our DFT code for the band edges and the permittivity, and pydefect 0.10.1 for the correction", "known_error": "Hydrogen's levels were 0.07 eV from measured ones on average in eight semiconductors, though in wide gaps it came out deep where a shallow state is also seen; formation energies were 0.5 eV off for Schottky and Frenkel pairs, nearly all in halides, and a like calculation of neutral oxygen vacancies was 0.8 eV off. All those tests but the oxygen vacancies' had VASP's energies for the supercells, and not our DFT code's. The cells weren't relaxed again in our DFT code, which would usually change the energies only slightly."}, "notes": ["Charges from +1 to −1 were calculated, in a supercell of 60 atoms whose images lie 10.5 Å apart. There, at one mean-value k-point, away from Γ, VASP relaxed ten defect structures with PBEsol, and then, with r²SCAN, the best at each charge that the defect held. A relaxation stops, often at its first step in the second functional, once it is predicted to gain under 4 meV more in the first or 8 meV in the second, and that gain is counted. One that runs out of steps may have up to 50 meV left. The size correction (after Kumagai and Oba) uses a static permittivity of 21 to 26 by axis.", "Only its likeliest places were calculated, so a lower one may have been missed. Only the nearest neighbours are listed, so longer bonds may be left out. HSE06 often makes so wide a gap too narrow, by a few tenths of an eV or, in the widest, by over 2 eV, so levels may lie further from one edge or both than is given, and one just inside the true gap may be missed. The edges' error also passes into the formation energies of charged states, and of those with a shallow or localised carrier.", "The remaining notes are on the crystal's structure and ground state.", "Nd is calculated as trivalent, with its 4f electrons held in the core, so their moment and levels are left out. Its PAW file is pslibrary's, regenerated with an added f projector that was set by agreement with VASP.", "The gap in r²SCAN is usually too narrow, but the 4f levels that are left out, above all Pr's and Tb's, can really lie inside a wide gap, and make the real one narrower still.", "The ground state's values with spin–orbit coupling are our DFT code's without it, plus the changes that VASP finds in r²SCAN, since our DFT code can't add it with our PAW files that hold 4f electrons in the core."], "structure": {"cell": {"a": 6.087, "c": 14.798}, "sites": [["Ba", "6c", 0, 0, 0.251], ["Nd", "3a", 0, 0, 0], ["Sb", "3b", 0, 0, 0.5], ["O", "18f", 0.0273, 0.4727, 0.2443]], "relaxed_in": "r²SCAN", "starting_structure": "a calculated one from the Materials Project"}, "values": {"host_band_gap_eV": 5.73, "stable_charges": [1, -1], "transition_levels": [{"charges": "+1/-1", "above_valence_band_eV": 3.92, "below_conduction_band_eV": 1.8}], "formation_energy_with_fermi_level_at_valence_band_top_eV": {"+1": -1.65, "0": 3.18, "-1": 6.2}, "formation_energy_with_fermi_level_in_mid_gap_eV": 1.21, "growth_for_these_energies": {"favours_the_defect": "most", "chemical_potentials_from_elements_at_0_K_eV": {"H": -0.71}, "in_equilibrium_with": ["H₂ gas at 1000 K and 1 bar"]}}, "ground_state": {"method": "r²SCAN", "program": "our DFT code", "energy_above_hull_meV_per_atom": 0, "magnetic_order_without_4f_moments": "none"}, "notes_on_the_results": {"notes": ["Aligned by the mean electrostatic potential, HSE06's valence-band top lies 0.78 eV below r²SCAN's, and its conduction-band bottom 0.20 eV above r²SCAN's, whose gap is 4.75 eV with the supercell's settings. These values leave out spin–orbit coupling, which hardly changes the ground state's gap. The 4f electrons of Nd are held in the core, so any band edge, level or trapping that they would bring is left out. Unless it is said below, a deep level stays put while those edges move, so its depth changes by that edge's shift.", "The formation energies and levels are from single points in our DFT code with r²SCAN, at the same k-point, on the structures that VASP relaxed: the perfect cell's and the defect's at charges of +1, 0 and −1. The elements' energies are our DFT code's too, as the chemical potentials are. The structures, the spins and the orbitals that decide which states count are VASP's. So are r²SCAN's own gap and band edges above. Our DFT code holds the 4f electrons of Nd in the core too, with an f projector that was set by agreement with VASP.", "The level (+1/−1) takes more than one electron at once (negative U), and there the charge 0 lies 0.90 eV higher.", "At a charge of +1, it has 1 O at 0.99 Å. At a charge of −1, it has 1 Nd at 2.13 Å, 2 O at 2.34 to 2.38 Å and 2 Ba at 2.37 Å.", "H₂ is taken as no richer than at 1000 K and 1 bar, and all else is at 0 K. Steam and hydrogen's other gaseous compounds are counted only as solids at 0 K, so in a crystal that hydrogen reduces easily the true formation energy is higher. With the Fermi level less than 1.65 eV above the valence-band top its energy is below zero, so it would form until it had pushed the Fermi level back."]}, "run_times": {"this_property": ["Our DFT code, r²SCAN single point (10 atoms, 4×4×4 k-mesh): 4 s on 4 vCPUs (AMD EPYC).", "Our DFT code, HSE06 single point with band energies (10 atoms, 3×3×3 k-mesh, bands at 1 k-point): 17 s on 16 vCPUs (Intel Xeon).", "Our DFT code, r²SCAN single point with band energies (10 atoms, 5×5×5 k-mesh, bands at 4 k-points): 8 s on 4 vCPUs (Intel Xeon).", "Our DFT code, r²SCAN DFPT Γ-point phonons, permittivity and Born charges with their ground state (10 atoms, 4×4×4 k-mesh, 4×4×4 k-mesh for the field's response in a reduced basis, 8×8×8 k-mesh for the sum of the electric susceptibility): 2.8 min on 16 vCPUs (AMD EPYC).", "pydefect, finite-size charge corrections, 10 runs: 2 to 3 s each on 4 vCPUs (AMD EPYC), summing to 21 s.", "Our DFT code, r²SCAN single point, 4 runs (1 k-point): from 14 s (60 atoms) to 34 s (61 atoms, spin-polarised) on 16 vCPUs (Intel Xeon), summing to 91 s.", "Its runs, timed or not, include those on the perfect crystal, and any on an element, but not those behind its hull of competing phases."]}}